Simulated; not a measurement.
{"formula": "BaRh3P2", "space_group": "C2/m", "property": "orbital make-up of the electronic states", "method": {"name": "r²SCAN, with Löwdin's projections of the states", "program": "our DFT code", "known_error": "In our tests on 61 crystals, our DFT code and VASP agreed within 0.05 eV on a centre and 1 point on a share nine times in ten, but another choice of orbitals often changes a share by 10 to 60% of itself, and typically moves a centre by 0.1 eV, or by 0.3 for an early metal's d and 0.7 for a metal's p."}, "notes": ["Our DFT code projects the states on free atoms' orbitals, made orthogonal by Löwdin's method, and our own script averages over energy, so counts and shares are approximate.", "A shell's centre is the mean energy of the middle 80% of its filled states, over all its element's atoms, and its marks are the means around their 10% and 90% points. Its count includes its share of the bonds, so a formally empty shell has one too.", "Energies are from the Fermi level, and states are counted down to −12 eV, or −17 for Ba 5p and P 3p. A shell may have gaps between its marks, so its centre is a mean and needn't be a level. Weight in a distant band can pull a mark far out, and the centre too.", "Densities of states are of both spins, and are converged to about 5%, except beside narrow peaks and in dips. Those at the Fermi level are averaged over about 0.1 eV, so beside a steep edge they take in its tail.", "The rest of the states lies in shells that aren't named, such as most elements' outer s, or in no orbital, as between the atoms. Most metals' empty p shells aren't projected on, so their neighbours' counts and shares take in part of that weight.", "The empty d shell of Ba is projected on for the shares, and not for the counts.", "The d shell of Ba is wide enough to take in part of the neighbours' states, so its weight at the Fermi level can be too high.", "These states are calculated without spin–orbit coupling, which would split Ba 5p."], "values": {"filled_shells": {"Ba 5p": {"electrons_per_atom": 6.0, "centre_eV": -13.83, "lower_mark_eV": -14.3, "upper_mark_eV": -12.8}, "Rh 4d": {"electrons_per_atom": 8.3, "centre_eV": -3.11, "lower_mark_eV": -5.8, "upper_mark_eV": -1.2}, "P 3p": {"electrons_per_atom": 3.6, "centre_eV": -4.66, "lower_mark_eV": -6.5, "upper_mark_eV": -1.4}}, "states_at_the_fermi_level_per_eV_per_atom": 0.49, "mean_states_per_eV_per_atom_in_ranges_from_the_fermi_level": {"−1.5 to 0 eV": 0.6, "−0.3 to 0 eV": 0.39, "0 to 0.3 eV": 0.56, "0 to 1.5 eV": 0.55}, "shares_at_the_fermi_level_percent": {"Rh 4d": 48, "P 3p": 23, "Ba 5d": 15, "the rest": 14}, "states_at_the_fermi_level_per_eV_per_atom_of_its_element": {"Ba 5d": 0.44, "Rh 4d": 0.47, "P 3p": 0.33}}, "structure": {"cell": {"a": 14.832, "b": 3.95, "c": 8.399, "beta": 114.34}, "sites": [["Ba", "4i", 0.1416, 0, 0.0671], ["Rh", "4i", 0.0406, 0, 0.3813], ["Rh", "4i", 0.316, 0, 0.565], ["Rh", "4i", 0.3928, 0, 0.3216], ["P", "4i", 0.1809, 0, 0.6366], ["P", "4i", 0.4795, 0, 0.7675]], "relaxed_in": "r²SCAN", "starting_structure": "a calculated one from the Alexandria database"}, "ground_state": {"method": "r²SCAN", "program": "our DFT code", "energy_above_hull_meV_per_atom": 58, "magnetic_order": "none"}, "notes_on_the_results": {"notes": ["Within 1.5 eV of the Fermi level the density of states, per eV and atom and averaged over about 0.1 eV, is highest (1.89) at the lower end of that range. Within 1.5 eV of the Fermi level it is lowest (0.33) at −0.65 eV."]}, "run_times": {"this_property": ["Our DFT code, r²SCAN single point with density of states, 2 runs (12 atoms, 405 k-points, 2,601-point k-mesh for the density of states): 72 s to 2.6 min each on 16 vCPUs.", "Of these, the runs added for the analysis of the shells (methods run: r²SCAN) used 42 vCPU-minutes.", "Of these, the runs added for the analysis of the Fermi level (methods run: r²SCAN) used 19 vCPU-minutes.", "A calculation may also rest on runs that weren't added for it."]}}